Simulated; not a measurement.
{"formula": "V3O7", "space_group": "Pmmn", "property": "effective masses", "method": {"name": "r²SCAN+U+rVV10 without spin–orbit coupling or phonons, as the bare bands' conductivity masses, averaged over each edge's carriers at 300 K", "program": "The DFT code and BoltzTraP2 26.3.1"}, "notes": ["A carrier's mass is the harmonic mean over directions.", "The distance to the next band is the least at one k-point, among the states within 0.1 eV of the edge.", "A density-of-states mass is that of one band with both spins which would hold as many carriers.", "The moments are held in their order, which a real crystal may have lost at 300 K. Another order, even of nearly the same energy, can halve or double a heavy mass.", "Values are capped at 50 mₑ. A heavier mass is only rough, and the interpolation's noise can make it far too light.", "These masses can depend strongly on the U, and with the same U two codes differed by a quarter in one of our tests. Real carriers in such a crystal may hop as small polarons, which are left out.", "Coordinates of k are in the reciprocal axes of the conventional cell.", "The remaining notes are on the crystal's structure and ground state.", "r²SCAN+U+rVV10 can choose the wrong magnetic order, or give one to a crystal that really has none.", "A U can give moments to a compound with one d electron that really has none, as it does the metal SrVO₃, and VO₂, whose ions really pair."], "caution": "Some of these results are doubtful; see the notes after them.", "values": {"electron_mass_mₑ": 5.9, "electron_masses_by_direction_mₑ": {"along a": 2.1, "along b": 27, "along c": "over 50"}, "electron_density_of_states_mass_mₑ": 11, "effective_density_of_conduction_states_at_300_K_per_cm3": 9e+20, "conduction_bottom_at": "Γ", "distance_to_the_next_conduction_band_of_its_spin_eV": 0.0, "distance_to_the_conduction_bottom_of_the_other_spin_eV": 0.02, "hole_mass_mₑ": 8.9, "hole_masses_by_direction_mₑ": {"along a": 3.1, "along b": "over 50", "along c": "over 50"}, "hole_density_of_states_mass_mₑ": 14, "effective_density_of_valence_states_at_300_K_per_cm3": 1.3e+21, "valence_top_at": "zone-boundary point k = (0.5, 0.5, 0.5)", "distance_to_the_next_valence_band_of_its_spin_eV": 0.0, "distance_to_the_valence_top_of_the_other_spin_eV": 1.67}, "structure": {"origin_choice": 2, "cell": {"a": 5.393, "b": 10.659, "c": 4.196}, "sites": [["V", "2a", 0.25, 0.25, 0.119], ["V", "4e", 0.25, 0.5234, 0.8878], ["O", "2a", 0.25, 0.25, 0.4976], ["O", "4e", 0.25, 0.5294, 0.5128], ["O", "8g", 0.0206, 0.1144, 0.9988]], "relaxed_in": "r²SCAN+U+rVV10 (U = 1 eV on V)", "starting_structure": "a calculated one from the Materials Project"}, "ground_state": {"method": "r²SCAN+U+rVV10", "program": "dft", "energy_above_hull_meV_per_atom": 43, "magnetic_order": "ferromagnetic", "kind_of_order_is_decided_in_this_method": false}, "notes_on_the_results": {"notes": ["Electrons, whose edge lies at Γ: 2.12 mₑ along a, 27.2 along b and 460 along c, with a harmonic mean of 5.88. Their density-of-states mass, that of one band with both spins which would hold as many carriers as all their valleys do, is 10.8 mₑ. At the edge's own wavevector, the next band of its spin lies 0.04 eV higher. Among the states within 0.1 eV of the edge, that vertical distance falls to zero. The other spin's edge lies about 0.02 eV higher.", "Holes, whose edge lies at the zone-boundary point k = (0.5, 0.5, 0.5): 3.11 mₑ along a, 99 along b and 260 along c, with a harmonic mean of 8.94. Their density-of-states mass, that of one band with both spins which would hold as many carriers as all their valleys do, is 13.8 mₑ. Two bands of one spin meet at the edge, to within 5 meV. The other spin's edge lies about 1.67 eV lower.", "HSE06 puts the conduction bottom near k = (0, 0, 0.2), so the electrons' masses may differ from these.", "The gap of these bands, 0.94 eV, is well under HSE06's, 2.19, but HSE06 can overstate the gaps of such compounds, so either may be the nearer.", "The remaining notes are on the crystal's structure and ground state.", "The crystal's relaxation began in space group Pnma with 40 atoms in the primitive cell, and ended within 0.03 Å of the higher symmetry of space group Pmmn.", "Another structure of this formula, one from the Materials Project in space group C2/c, lies 36 meV per atom below the crystal.", "The magnetic order is undecided, since the lowest states are too close to rank with confidence."], "on_the_method": {"known_error": "We have no test on magnets or on bands as narrow as its electrons' and holes', whose masses depend strongly on the functional and the U, and whose real carriers often hop as small polarons."}}, "run_times": {"this_property": ["r²SCAN+U+rVV10 single point with band energies, 6 runs (20 atoms, 168 k-points, spin-polarised): from 11 s (bands at 2 k-points) to 66 s (bands at 320 k-points) on 16 vCPUs (AMD EPYC), summing to 3.5 min.", "BoltzTraP2, band interpolation and Boltzmann transport (20 atoms, 10 bands, 546 irreducible k-points): 8 s on 4 vCPUs (AMD EPYC).", "Together these used 57 vCPU-minutes."]}}